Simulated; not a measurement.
{"material": "amorphous SiO₂/largely crystalline HfO₂ with an oxide layer of 75% Ho and 25% Nb", "family": "dipole layers between amorphous silica and largely crystalline hafnia", "design": {"dopant": "Nb", "codopant": "Ho", "share": 75}, "added_cations_1e14_per_cm2": {"Ho": 5.44, "Nb": 1.81}, "method": "Learned potentials made this structure. NEP89 quenched the two films, and PET-MAD relaxed them, and then, with every mass set to 25 u, melted the middle of the stack at 5000 K, held it at 3200 K for 4.5 ps, cooled it to 1400 K in 9 ps and then to 100 K, and relaxed it. r²SCAN in our DFT code at 500 eV (PAW, Γ point, dipole correction) then relaxed it for up to 12 steps, towards 0.12 eV/Å. Atoms tagged 0 stayed where the potentials put them, and those tagged 2 moved as one body. The undoped stacks' and crystalline oxides' values were calculated beforehand in our DFT code, with the same PAW files. A threshold shift is the vacuum step of a blank, which is the same stack with a layer of HfO₂, less this stack's. The learned potential is poor for open 4f shells, so it melted Y in place of Ho, and only the DFT relaxation tells the two apart. There Ho is trivalent, with its 4f electrons held in the core, so their levels are left out of the gap.", "check_against_measurements": "This method missed its check: for six elements, differences between mean shifts were 0.32 V off, where 0.25 was allowed and predicting no change gives 0.44. That supports a large change's direction, and not its size. The other quantities are unchecked. No measured shift was compared for Ho. No measured shift was compared for Nb.", "limits": "There is no silicon channel, gate metal or fixed charge, and the layer was put at the interface by hand. The potentials have no explicit long-range electrostatics. PET-MAD's energies favour large dipoles more than r²SCAN's do, so it probably exaggerates differences between layers. The slab's free faces can set its gap. The melt's height is fixed by an assumed volume for each oxide, which the added thickness mostly repeats.", "note": "This is one small glass. Its step scatters from glass to glass by 0.6 to 1.2 V, depending on the layer, so only the mean of many is a prediction. A state's shares are as our DFT code divides it among the atoms, and another division would give other shares.", "caution": "Some of these results are doubtful; see the notes after them.", "zero_of_the_shifts": "The blank only adds HfO₂ to HfO₂, which should shift nothing, yet its vacuum step lies 0.26 ± 0.05 V from that of the stack with no layer, for an unknown cause. So the zero of these shifts is unsure by about that much, and those from the blank were mostly more negative than the measured ones.", "threshold_shift_of_all_cells_V": {"mean": -0.393, "standard_error": 0.077, "cells": 127, "mean_from_the_stack_with_no_layer": -0.137}, "r2SCAN": {"vacuum_step_hafnia_less_silica_eV": -1.621, "slab_gap_eV": 3.741, "highest_filled_state_shares": {"Si": 0.0, "O": 0.95, "Hf": 0.04, "Nb": 0.0, "Ho": 0.0}, "lowest_empty_state_shares": {"Si": 0.01, "O": 0.32, "Hf": 0.04, "Nb": 0.62, "Ho": 0.02}, "threshold_shift_V": -0.684, "largest_force_left_eV_per_angstrom": 0.077, "dopants": {"Ho": {"effective_coordination_number": 4.88, "oxygen_bond_angstrom": 2.22, "share_of_its_oxygens_on_Si": 0.52, "share_of_its_oxygens_on_Hf": 0.44}, "Nb": {"effective_coordination_number": 4.11, "oxygen_bond_angstrom": 1.894, "share_of_its_oxygens_on_Si": 0.38, "share_of_its_oxygens_on_Hf": 0.25}}, "Si_O_Si_bridges": 39, "oxygens_on_one_Si": 18, "O_O_bonds": 0}, "structure_from_the_learned_potentials": {"cell_angstrom": [10.5, 10.5, 30.0], "elements": "Si O Si Si Si O O Si O O Si O O O O O Si O Si O O O O Si O Si Si O O O O Si O O O Si Si Si O O O Si Si Si Si O Si O O O O O O Si O O Si O O O O O O O O O Si O O Si O O Hf Hf O O O O Hf O Hf O O O O O O O Hf O O O O Hf Hf O O O Hf Hf O O Hf Hf O O O Hf O O O O O O O Hf Hf O Hf O O O O O O O O Hf O Hf O Hf Hf O O Hf O Hf O Hf O Hf Hf O Nb O O Ho Ho O O Ho O O O O Nb Ho O Ho O O Ho O O O", "tags": "0001010000011000011101010110001101000011101101101010110000110100111010112122212111221112112122221221222122112211222122111122111212112112212211111111111111111111111111", "positions_angstrom": [[4.517, 4.554, 6.48], [3.075, 4.313, 7.173], [4.161, 9.939, 6.497], [4.598, 5.756, 13.812], [8.043, 7.101, 6.562], [4.35, 0.888, 10.513], [4.951, 3.144, 5.823], [3.866, 0.668, 8.978], [1.1, 3.578, 8.84], [8.564, 9.489, 8.928], [5.426, 1.963, 6.84], [8.097, 10.464, 11.177], [9.116, 1.95, 12.582], [9.339, 2.092, 8.568], [1.422, 2.11, 6.732], [8.844, 5.83, 5.966], [1.598, 0.598, 7.313], [7.685, 0.25, 13.784], [4.939, 2.068, 11.484], [8.138, 7.838, 11.022], [9.036, 8.365, 6.624], [5.42, 5.669, 12.409], [6.899, 2.22, 7.406], [10.474, 5.215, 16.799], [2.257, 0.732, 8.792], [4.705, 5.157, 10.982], [8.812, 9.187, 10.498], [7.51, 6.721, 8.06], [4.508, 1.939, 8.194], [8.569, 0.456, 6.671], [10.472, 9.896, 13.465], [0.52, 8.789, 12.398], [5.689, 4.797, 7.586], [9.372, 5.753, 15.704], [2.621, 10.382, 6.277], [6.006, 6.187, 8.359], [9.541, 4.578, 6.681], [8.461, 1.982, 7.187], [3.152, 5.515, 11.116], [5.619, 5.959, 9.904], [10.41, 9.172, 10.935], [9.264, 9.726, 7.461], [4.17, 2.855, 14.261], [3.319, 8.579, 13.556], [1.624, 3.633, 7.287], [3.363, 6.894, 13.809], [7.797, 0.986, 12.346], [5.227, 0.574, 6.025], [5.692, 5.938, 14.94], [0.638, 4.596, 6.422], [0.199, 3.671, 17.07], [5.017, 7.252, 7.638], [4.908, 3.547, 10.813], [1.845, 7.362, 17.12], [9.304, 4.631, 8.315], [4.519, 5.859, 5.489], [5.155, 7.275, 6.012], [0.322, 10.137, 7.506], [0.076, 7.218, 12.733], [4.854, 8.968, 13.451], [6.736, 7.377, 5.628], [3.153, 2.112, 15.307], [4.384, 8.617, 5.59], [4.37, 9.854, 8.136], [2.179, 8.68, 12.374], [9.652, 3.709, 10.732], [9.56, 3.514, 12.356], [8.979, 3.137, 6.165], [8.908, 2.167, 15.28], [10.008, 3.449, 9.2], [3.601, 4.432, 13.966], [8.401, 4.472, 13.014], [3.673, 2.88, 22.991], [1.843, 6.473, 20.423], [8.916, 1.469, 22.506], [3.675, 1.508, 24.466], [1.926, 3.998, 22.689], [8.495, 0.221, 18.616], [0.174, 2.883, 22.987], [0.23, 0.203, 19.963], [5.399, 1.168, 20.365], [4.727, 10.463, 16.023], [5.422, 1.469, 22.505], [3.671, 6.768, 24.436], [1.984, 2.521, 18.962], [3.64, 7.859, 20.746], [1.872, 7.75, 18.753], [1.928, 9.254, 22.677], [5.428, 6.425, 20.429], [8.846, 2.96, 19.006], [7.174, 4.328, 24.51], [0.188, 7.818, 20.845], [3.67, 4.326, 24.511], [0.177, 8.138, 22.958], [5.422, 5.476, 24.075], [8.922, 3.995, 22.695], [0.483, 3.936, 12.944], [3.68, 9.564, 24.496], [8.926, 0.213, 24.083], [8.828, 7.69, 16.311], [5.422, 3.996, 22.699], [0.176, 4.328, 24.504], [7.176, 8.134, 22.962], [3.609, 3.847, 19.401], [0.173, 6.768, 24.429], [5.419, 6.723, 22.483], [5.411, 10.244, 18.804], [9.12, 6.706, 20.178], [5.431, 9.252, 22.68], [1.926, 6.728, 22.479], [8.009, 7.832, 14.476], [3.704, 2.538, 20.927], [7.171, 1.51, 24.467], [0.178, 9.565, 24.496], [0.176, 1.509, 24.456], [8.821, 1.339, 20.311], [3.678, 8.135, 22.959], [7.171, 6.768, 24.438], [6.986, 3.835, 18.935], [3.693, 5.304, 20.83], [6.894, 8.125, 16.814], [7.071, 2.589, 20.801], [8.918, 6.724, 22.48], [7.18, 9.565, 24.501], [7.267, 7.885, 20.753], [5.676, 2.992, 14.751], [3.491, 0.023, 20.374], [1.925, 5.476, 24.068], [7.137, 0.067, 20.681], [7.171, 2.882, 22.992], [0.157, 2.571, 20.866], [7.172, 9.212, 19.118], [8.923, 5.476, 24.07], [3.447, 7.632, 16.891], [8.876, 8.082, 18.54], [5.429, 0.214, 24.084], [1.93, 1.471, 22.504], [0.277, 3.828, 19.138], [8.926, 9.253, 22.678], [1.929, 0.214, 24.081], [7.066, 4.657, 17.123], [1.85, 1.217, 20.462], [3.744, 9.023, 18.999], [5.096, 5.133, 18.772], [9.681, 0.555, 14.881], [6.474, 1.801, 11.927], [7.307, 5.436, 20.11], [6.407, 9.41, 14.9], [10.493, 9.972, 17.912], [9.869, 5.71, 18.277], [2.494, 10.268, 17.78], [8.34, 6.686, 12.729], [4.028, 2.075, 12.834], [5.415, 7.745, 18.91], [8.912, 9.796, 16.065], [0.091, 5.293, 20.62], [2.967, 0.315, 15.995], [5.444, 6.453, 17.037], [0.697, 0.643, 15.979], [1.723, 5.617, 12.678], [5.306, 2.596, 18.886], [1.45, 5.907, 16.496], [7.574, 3.9, 15.155], [2.593, 9.43, 14.755], [0.493, 8.193, 16.623], [2.022, 5.031, 18.965]]}, "structure_after_r2SCAN": {"cell_angstrom": [10.5, 10.5, 30.0], "elements": "Si O Si Si Si O O Si O O Si O O O O O Si O Si O O O O Si O Si Si O O O O Si O O O Si Si Si O O O Si Si Si Si O Si O O O O O O Si O O Si O O O O O O O O O Si O O Si O O Hf Hf O O O O Hf O Hf O O O O O O O Hf O O O O Hf Hf O O O Hf Hf O O Hf Hf O O O Hf O O O O O O O Hf Hf O Hf O O O O O O O O Hf O Hf O Hf Hf O O Hf O Hf O Hf O Hf Hf O Nb O O Ho Ho O O Ho O O O O Nb Ho O Ho O O Ho O O O", "tags": "0001010000011000011101010110001101000011101101101010110000110100111010112122212111221112112122221221222122112211222122111122111212112112212211111111111111111111111111", "positions_angstrom": [[4.517, 4.554, 6.48], [3.075, 4.313, 7.173], [4.161, 9.939, 6.497], [4.606, 5.725, 13.781], [8.043, 7.101, 6.562], [4.366, 0.866, 10.508], [4.951, 3.144, 5.823], [3.866, 0.668, 8.978], [1.1, 3.578, 8.84], [8.564, 9.489, 8.928], [5.426, 1.963, 6.84], [8.142, 10.409, 11.185], [9.139, 1.893, 12.587], [9.339, 2.092, 8.568], [1.422, 2.11, 6.732], [8.844, 5.83, 5.966], [1.598, 0.598, 7.313], [7.664, 0.2, 13.764], [4.978, 2.051, 11.452], [8.185, 7.781, 11.017], [9.036, 8.365, 6.624], [5.424, 5.588, 12.388], [6.899, 2.22, 7.406], [10.451, 5.161, 16.743], [2.257, 0.732, 8.792], [4.713, 5.11, 10.957], [8.837, 9.137, 10.482], [7.51, 6.721, 8.06], [4.508, 1.939, 8.194], [8.569, 0.456, 6.671], [10.473, 9.807, 13.417], [0.563, 8.743, 12.334], [5.689, 4.797, 7.586], [9.362, 5.706, 15.641], [2.621, 10.382, 6.277], [6.006, 6.187, 8.359], [9.541, 4.578, 6.681], [8.461, 1.982, 7.187], [3.151, 5.429, 11.111], [5.602, 5.958, 9.897], [10.445, 9.114, 10.873], [9.264, 9.726, 7.461], [4.197, 2.831, 14.243], [3.336, 8.534, 13.47], [1.624, 3.633, 7.287], [3.364, 6.856, 13.734], [7.81, 0.938, 12.332], [5.227, 0.574, 6.025], [5.689, 5.963, 14.905], [0.638, 4.596, 6.422], [0.142, 3.612, 17.012], [5.017, 7.252, 7.638], [4.955, 3.512, 10.754], [1.836, 7.283, 17.057], [9.304, 4.631, 8.315], [4.519, 5.859, 5.489], [5.155, 7.275, 6.012], [0.322, 10.137, 7.506], [0.154, 7.155, 12.681], [4.871, 8.921, 13.364], [6.736, 7.377, 5.628], [3.196, 2.042, 15.267], [4.384, 8.617, 5.59], [4.37, 9.854, 8.136], [2.218, 8.673, 12.276], [9.64, 3.69, 10.734], [9.581, 3.459, 12.353], [8.979, 3.137, 6.165], [8.886, 2.096, 15.275], [10.008, 3.449, 9.2], [3.605, 4.404, 13.969], [8.433, 4.419, 13.023], [3.623, 2.758, 22.931], [1.798, 6.39, 20.357], [8.866, 1.347, 22.446], [3.625, 1.386, 24.405], [1.876, 3.876, 22.629], [8.478, 0.148, 18.549], [0.124, 2.761, 22.926], [0.206, 0.112, 19.876], [5.363, 1.088, 20.302], [4.729, 10.343, 15.947], [5.372, 1.347, 22.445], [3.621, 6.646, 24.376], [1.943, 2.448, 18.906], [3.608, 7.758, 20.676], [1.849, 7.67, 18.689], [1.878, 9.132, 22.617], [5.384, 6.349, 20.364], [8.805, 2.886, 18.951], [7.124, 4.206, 24.45], [0.143, 7.719, 20.777], [3.62, 4.204, 24.451], [0.126, 8.016, 22.897], [5.372, 5.354, 24.015], [8.872, 3.873, 22.634], [0.512, 3.859, 12.931], [3.629, 9.442, 24.435], [8.876, 0.091, 24.023], [8.818, 7.651, 16.251], [5.371, 3.874, 22.639], [0.126, 4.206, 24.444], [7.126, 8.012, 22.901], [3.571, 3.774, 19.352], [0.123, 6.646, 24.369], [5.369, 6.601, 22.423], [5.383, 10.175, 18.754], [9.081, 6.622, 20.111], [5.381, 9.13, 22.62], [1.876, 6.606, 22.419], [8.02, 7.772, 14.407], [3.656, 2.44, 20.861], [7.121, 1.388, 24.406], [0.128, 9.443, 24.435], [0.125, 1.387, 24.396], [8.79, 1.253, 20.242], [3.628, 8.013, 22.899], [7.121, 6.646, 24.378], [6.95, 3.763, 18.878], [3.659, 5.204, 20.779], [6.873, 8.078, 16.743], [7.025, 2.497, 20.736], [8.868, 6.602, 22.42], [7.13, 9.443, 24.44], [7.226, 7.796, 20.69], [5.7, 2.998, 14.734], [3.448, -0.068, 20.304], [1.875, 5.354, 24.008], [7.112, -0.016, 20.619], [7.121, 2.76, 22.932], [0.112, 2.469, 20.802], [7.144, 9.142, 19.061], [8.873, 5.354, 24.01], [3.44, 7.536, 16.832], [8.849, 8.022, 18.471], [5.378, 0.092, 24.024], [1.879, 1.349, 22.444], [0.238, 3.742, 19.075], [8.876, 9.131, 22.618], [1.879, 0.092, 24.021], [7.06, 4.619, 17.076], [1.813, 1.13, 20.397], [3.719, 8.946, 18.939], [5.061, 5.066, 18.711], [9.68, 0.507, 14.823], [6.517, 1.778, 11.879], [7.267, 5.352, 20.052], [6.404, 9.307, 14.818], [10.467, 9.895, 17.836], [9.853, 5.662, 18.217], [2.478, 10.176, 17.7], [8.466, 6.629, 12.707], [4.08, 2.072, 12.806], [5.397, 7.678, 18.846], [8.925, 9.732, 16.004], [0.039, 5.198, 20.551], [2.979, 0.232, 15.929], [5.453, 6.399, 16.998], [0.701, 0.568, 15.906], [1.761, 5.524, 12.674], [5.273, 2.525, 18.83], [1.432, 5.83, 16.434], [7.611, 3.854, 15.132], [2.599, 9.359, 14.678], [0.485, 8.12, 16.569], [1.983, 4.958, 18.911]]}, "notes_on_the_results": {"known_limit": "Where our DFT code holds a lanthanide's 4f shell in the core, it uses pslibrary's PAW files with an added f projector. That projector was set by agreement with VASP, so a repeat in VASP isn't wholly independent. "}, "run_times": ["melt and quench of 2 cells with the learned potential PET-MAD, 64 runs (166 atoms): 2,017 to 4,886 s each on 4 vCPUs (AMD EPYC, Intel Xeon).", "r²SCAN relaxation in our DFT code, 128 runs (166 atoms): 128 to 1,450 s each on 16 vCPUs (AMD EPYC, Intel Xeon).", "HSE06 single point in our DFT code, 4 runs (166 atoms): 413 to 630 s each on 16 vCPUs (AMD EPYC)."]}